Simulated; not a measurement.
{"formula": "HgNb2O6", "space_group": "C2/m", "property": "relaxed structure and formation energy", "method": {"name": "r²SCAN", "program": "dft", "known_error": "On oxides and halides in our tests, it missed measured formation enthalpies by 0.07 eV per atom and volumes by 1% on average. Its competing phases and elements may have used any of our builds. Put on one zero, their energies agreed within 0.13 meV per atom in nine of ten, but about one magnetic run in fifty ended in another state."}, "notes": ["A learned potential took the relaxation's first steps, and DFT finished it. No distortion of lower symmetry was looked for, except any that an order of spins or orbitals brings, so the crystal may be unstable against one.", "The values with spin–orbit coupling rest on a further run, with no atom moved. All the others leave it out.", "The hull is built from a list of measured and predicted phases of these elements, in the same method. Most of those were relaxed by a learned potential and then loosely by DFT, which in a few left the potential's cell as it was.", "In our tests the cohesive energies of 22 transition metals missed by 0.4 eV per atom on average, and a compound carries its elements' errors in proportion.", "A label such as O1 counts that element's sites, in the structure's order.", "The formation energy is relative to solid Hg, bcc Nb and O₂ molecules.", "The gap in r²SCAN is typically 20 to 30% too narrow, by our tests."], "values": {"formation_energy_eV_per_atom": -2.341, "energy_above_hull_meV_per_atom": 8, "cohesive_energy_eV_per_atom": 5.72, "band_gap_eV": 2.61, "gap_is_direct": false, "least_direct_gap_eV": 3.1, "density_g_per_cm3": 6.52, "volume_Å3_per_atom": 13.64, "magnetic_order": "none", "formation_energy_with_spin_orbit_eV_per_atom": -2.337, "band_gap_with_spin_orbit_eV": 2.56, "least_direct_gap_with_spin_orbit_eV": 3.05, "dimensions_of_bonding": 3, "is_polar": false, "nearest_neighbours_Å": {"Nb–O": 1.77, "Hg–O": 2.14}, "neighbours": {"Hg": "6 O (2 at 2.14 and 4 at 2.54 Å, the nearest two 180° apart)", "Nb": "6 O at 1.77 to 2.35 Å [NbO₆ octahedron, uneven bonds, angles 74 to 105°]", "O1": "2 Nb at 1.88 and 2.35 Å and 1 Hg at 2.14 Å", "O2": "3 Nb (2 at 2.01 and 1 at 2.18 Å)", "O3": "1 Nb at 1.77 Å and 2 Hg at 2.54 Å"}, "shortest_distances_of_other_pairs_Å": {"Nb–Nb": 3.34, "Hg–Nb": 3.6, "Hg–Hg": 3.85}, "lowest_mixture_of_other_formulas": [{"formula": "Hg2Nb2O7", "space_group": "Ima2", "share_of_atoms": 0.611, "formation_energy_eV_per_atom": -2.005, "structure_is_by_analogy": true}, {"formula": "Nb2O5", "space_group": "C2/c", "share_of_atoms": 0.389, "formation_energy_eV_per_atom": -2.889, "structure_is_from": "the Materials Project"}], "energy_above_that_mixture_meV_per_atom": 8}, "structure": {"cell": {"a": 10.091, "b": 3.851, "c": 6.837, "beta": 112.45}, "sites": [["Hg", "2a", 0, 0, 0], ["Nb", "4i", 0.1799, 0, 0.6352], ["O", "4i", 0.0125, 0, 0.6949], ["O", "4i", 0.3035, 0, 0.4346], ["O", "4i", 0.3227, 0, 0.8866]], "relaxed_in": "r²SCAN", "before_relaxation": {"source": "a calculated one from the Alexandria database", "space_group": "C2/m", "cell": {"a": 10.248, "b": 3.895, "c": 7.004, "beta": 112.52}, "sites": [["Hg", "2a", 0, 0, 0], ["Nb", "4i", 0.1803, 0, 0.6346], ["O", "4i", 0.0144, 0, 0.6953], ["O", "4i", 0.3034, 0, 0.4351], ["O", "4i", 0.3247, 0, 0.8844]]}}, "notes_on_the_results": {"notes": ["Through its 6 O, Hg shares edges with 2 Hg, and corners with 8 Nb. Through its 6 O, Nb shares edges with 3 Nb, and corners with 4 Hg and 2 Nb (Nb–O–Nb 147°).", "Another structure of this formula, one built by analogy with a form of HgV₂O₆, in space group Pbca, lies 5 meV per atom below the crystal, which counts as a tie, and its volume is about 4% smaller.", "The relaxed crystal is itself among the listed phases, one from Alexandria.", "No moments survive from a start with parallel spins.", "The band gap is indirect, from the zone-boundary point k = (1, 0, −0.5) to the zone-boundary point k = (1, 0, 0). The least direct gap lies at a point near k = (0.87, 0, −0.24). Here k is in the reciprocal axes of the conventional cell."]}, "run_times": {"relaxation_and_ground_state": ["The learned potential PET-MAD, first guess at the structure, which DFT may not use (9 atoms): 9 s on 4 vCPUs (Intel Xeon).", "r²SCAN single point, 2 runs (9 atoms): 7 s (384 k-points) and 9 s (72 k-points, spin-polarised) on 4 vCPUs (Intel Xeon).", "r²SCAN relaxation (9 atoms, 72 k-points, 8 steps): 8 s on 4 vCPUs (Intel Xeon Platinum 8488C).", "r²SCAN single point with band energies, 3 runs (9 atoms, 72 k-points): from 6 s (bands at 30 k-points) to 26 s (bands at 156 k-points) on 4 vCPUs, summing to 40 s.", "r²SCAN single point (9 atoms, 50 k-points): 3 s on 4 vCPUs (AMD EPYC 9R45).", "r²SCAN+SOC single point with band energies (9 atoms, 50 k-points, bands at 13 k-points): 21 s on 4 vCPUs (Intel Xeon Platinum 8488C).", "Together these used 6.5 vCPU-minutes."]}}